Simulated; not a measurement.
{"formula": "DyFe2SiC", "space_group": "Cmcm", "property": "phonon-limited electrical resistivity", "method": {"name": "An attempt at harmonic phonons and their coupling to each spin's electrons by linear response in PBEsol, without spin–orbit coupling, and then at the Boltzmann equation with the spins held as they came out, whose result our own script scales to the converged plasma energies", "program": "our DFT code"}, "notes": ["Magnons and disorder of the spins are left out. They add to the resistivity and mix the two spins' currents, the more so the nearer the ordering temperature is, which isn't calculated here. The 4f electrons of Dy are held in the core, so their moments neither scatter the carriers here nor count in telling which spin is the majority.", "These numbers are for spins that are held in order, which can itself make directions differ. If the real crystal orders only below 300 K, or not at all, then at 300 K its current isn't polarised, and any disordered moments may scatter more than the phonons do.", "It's in PBEsol since we don't run r²SCAN's linear response on magnets.", "The remaining notes are on the crystal's structure and ground state.", "Dy is calculated as trivalent, with its 4f electrons held in the core, so their moment and levels are left out. Its PAW file is pslibrary's, regenerated with an added f projector that was set by agreement with VASP.", "r²SCAN can give a metal moments that are too large, or that the real one lacks, and can choose the wrong order."], "caution": "Some of these results are doubtful; see the notes after them.", "structure": {"cell": {"a": 3.596, "b": 10.654, "c": 7.045}, "sites": [["Dy", "4c", 0, 0.4579, 0.25], ["Fe", "8f", 0, 0.1665, 0.0549], ["Si", "4c", 0, 0.7333, 0.25], ["C", "4a", 0, 0, 0]], "relaxed_in": "r²SCAN", "starting_structure": "a calculated one from the Materials Project"}, "values": {"resistivity_300K_microohm_cm": null}, "ground_state": {"method": "r²SCAN", "program": "our DFT code", "energy_above_hull_meV_per_atom": 0, "magnetic_order_without_4f_moments": "antiferromagnetic"}, "notes_on_the_results": {"notes": ["No value is given. PBEsol loses or turns 90% of its moments, so the response would be of another state than the ground state's. Either state may be the real one.", "Its moments change by 100% with the smearing and k-points of the linear response, so they are too fragile for it. The run's numbers follow all the same. They may be far off.", "Our DFT code relaxed the crystal again in PBEsol, starting from the ground state's magnetic order, where its volume is 6.0% smaller and its cell's proportions change by 10%. The moments within its atoms' spheres are 90% below the ground state's. Linear response gave its harmonic phonons and their coupling to each spin's electrons, on a mesh that stands for a supercell 11 Å wide.", "With the spins held as they came out, the Boltzmann equation gives a perfect crystal 33.4 μΩ cm from phonons at 300 K, as the inverse of its mean conductivity. It is 50.6 along a, 61.2 along b and 18.6 along c. The mean free path, weighted by the current, is 5.04 nm.", "Carriers, in PBEsol: those of each spin have a plasma energy of 1.99 eV and 0.35 states per eV per atom, with λ = 0.23 and λ_tr = 0.25. λ_tr counts each collision by how much it turns the current.", "The two spins conduct alike along every direction, so the current isn't polarised.", "By Drude's formula, the resistivity is scaled from the plasma energies on the Fermi surface's mesh to the converged ones. On half as many points along each axis of that mesh, it differs by up to 5%. For any spin that carries much of the current, the full mesh's density of states is within 3% of the converged one. The phonons' own mesh wasn't refined. At q = (0, 0, 0.5), q = (0, 0.5, 0), q = (0.5, 0, 0), q = (0.5, 0, 0.5), q = (0.5, 0.5, 0) and q = (0.5, 0.5, 0.5) in the reciprocal axes of the cell that is given, where a distortion would double the magnetic cell, the phonons are merely interpolated, so an instability there could be missed."], "on_the_method": {"known_error": "It leaves out magnons and disorder of the spins, and in our tests it gave 0.24 to 0.79 times the measured resistivities of seven magnets that are ordered at 300 K, and Fe's current a polarisation of 21%, against 77% measured in a film (arXiv:2412.20531), but no crystal in those tests has 4f moments. Those runs had passed the checks that this one failed."}}, "run_times": {"this_property": ["Our DFT code, PBEsol single point (20 atoms, 40 k-points, spin-polarised): 19 s on 4 vCPUs (Intel Xeon).", "Our DFT code, PBEsol single point (20 atoms, 352 k-points, spin-polarised): 31 s on 16 vCPUs (Intel Xeon).", "Our DFT code, PBEsol relaxation (20 atoms, 162 k-points, spin-polarised, 9 steps): 76 s on 16 vCPUs (AMD EPYC).", "Our DFT code, PBEsol DFPT electron–phonon coupling with its ground state and Boltzmann resistivity (20 atoms, 162 k-points, 6-point q-mesh, 3,072-point fine k- and q-mesh, spin-polarised): 17 h on 60 vCPUs (Intel Xeon).", "Together these used 1040 vCPU-hours."]}}